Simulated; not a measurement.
{"formula": "CaIr2Ge2", "space_group": "I4/mmm", "property": "surface energy and work function", "of": {"face": "(1 0 1)", "termination": "Ge, with Ir at 0.48 Å beneath it as cut"}, "method": {"name": "r²SCAN on a slab", "program": "dft", "known_error": "In our r²SCAN tests, work functions were 0.2 eV too low on average and up to 0.7 (37 faces of 16 crystals), and five elements' mean surface energies within 21% of measurement; compounds' are untested."}, "notes": ["The surface stress is rough: in our test on one face of a metal, it went from 0.8 to 1.9 N/m with the mesh and the thickness.", "The slab is bare and stoichiometric. A learned potential (PET-OMat) chose its cut and starting positions, from which r²SCAN relaxed it. A reconstruction may have been missed, and no other thickness was tried.", "The values leave out spin–orbit coupling."], "values": {"surface_energy_J_per_m2": 1.59, "work_function_eV": 4.44, "tensile_surface_stress_averaged_over_directions_N_per_m": -0.7, "outer_atoms_move_out_from_slab_middle_A": {"Ge": 0.29}}, "structure": {"cell": {"a": 4.16, "c": 10.355}, "sites": [["Ca", "2a", 0, 0, 0], ["Ir", "4d", 0, 0.5, 0.25], ["Ge", "4e", 0, 0, 0.375]], "relaxed_in": "r²SCAN", "starting_structure": "a calculated one from the Materials Project", "slab": {"atoms": 20, "thickness_A": 15.4, "surface_cell": {"a": 4.16, "b": 5.95, "gamma": 110.4}}}, "ground_state": {"method": "r²SCAN", "program": "dft", "energy_above_hull_meV_per_atom": 0, "magnetic_order": "none"}, "notes_on_the_results": {"notes": ["The cut breaks 17.2 Ca–Ge (3.21 Å), 8.6 Ca–Ir (3.32 Å), 8.6 Ir–Ge (2.45 Å), 8.6 Ir–Ir (2.94 Å) and 4.3 Ge–Ge (2.59 Å) bonds per nm², for the two new faces together.", "Another cut of this face gives 1.61 J/m²."]}, "run_times": {"this_property": ["The learned potential PET-OMat, first guess at the structure, which DFT may not use (5 atoms): 8 s on 4 vCPUs (Intel Xeon).", "The learned potential PET-OMat, screening and relaxations of candidate slabs, 3 runs (at most 112 atoms): from 35 s (1 face) to 2.2 min (13 faces) on 16 vCPUs (AMD EPYC), summing to 3.4 min.", "r²SCAN relaxation in a fixed cell (15 atoms, 81 k-points, cell with vacuum, 5 steps): 43 s on 4 vCPUs (Intel Xeon Platinum 8488C).", "r²SCAN relaxation in a fixed cell, 4 runs (cell with vacuum, 5 steps): from 28 s (30 atoms, 49 k-points) to 87 s (40 atoms, 35 k-points) on 16 vCPUs (AMD EPYC), summing to 3.6 min.", "r²SCAN single point, 5 runs: from 27 s (5 atoms, 13×13×13 k-mesh) to 60 s (10 atoms, 1,300 k-points) on 4 vCPUs, summing to 3.9 min.", "r²SCAN single point (30 atoms, 100 k-points, cell with vacuum): 4 s on one H100 GPU.", "r²SCAN single point, 4 runs: from 34 s (20 atoms, 169 k-points, cell with vacuum) to 2.1 min (30 atoms, 91 k-points, cell with vacuum) on 16 vCPUs (AMD EPYC), summing to 5.1 min.", "Together these used 3.6 vCPU-hours and 4 s of an H100.", "These runs were for 5 cuts of its faces together."]}}